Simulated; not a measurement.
{"material": "amorphous SiO₂/largely crystalline HfO₂ with an oxide layer of 50% B and 50% Ce", "family": "dipole layers between amorphous silica and largely crystalline hafnia", "design": {"dopant": "B", "codopant": "Ce", "share": 50}, "added_cations_1e14_per_cm2": {"B": 3.63, "Ce": 3.63}, "method": "Learned potentials made this structure. NEP89 quenched the two films, and PET-MAD relaxed them, and then, with every mass set to 25 u, melted the middle of the stack at 5000 K, held it at 3200 K for 4.5 ps, cooled it to 1400 K in 9 ps and then to 100 K, and relaxed it. r²SCAN at 500 eV (PAW, Γ point, dipole correction) then relaxed it for up to 12 steps, towards 0.12 eV/Å. Atoms tagged 0 stayed where the potentials put them, and those tagged 2 moved as one body. The undoped stacks' and crystalline oxides' values were calculated beforehand in the DFT code, with the same PAW files. A threshold shift is the vacuum step of a blank, which is the same stack with a layer of HfO₂, less this stack's.", "check_against_measurements": "This method missed its check: for six elements, differences between mean shifts were 0.32 V off, where 0.25 was allowed and predicting no change gives 0.44. That supports a large change's direction, and not its size. The other quantities are unchecked. No measured shift was compared for B. No measured shift was compared for Ce.", "limits": "There is no silicon channel, gate metal or fixed charge, and the layer was put at the interface by hand. The potentials have no explicit long-range electrostatics. PET-MAD's energies favour large dipoles more than r²SCAN's do, so it probably exaggerates differences between layers. The slab's free faces can set its gap. The melt's height is fixed by an assumed volume for each oxide, which the added thickness mostly repeats.", "note": "This is one small glass. Its step scatters from glass to glass by 0.6 to 1.2 V, depending on the layer, so only the mean of many is a prediction. A state's shares are as the DFT code divides it among the atoms, and another division would give other shares.", "zero_of_the_shifts": "The blank only adds HfO₂ to HfO₂, which should shift nothing, yet its vacuum step lies 0.26 ± 0.05 V from that of the stack with no layer, for an unknown cause. So the zero of these shifts is unsure by about that much, and those from the blank were mostly more negative than the measured ones.", "threshold_shift_of_all_cells_V": {"mean": -0.518, "standard_error": 0.064, "cells": 124, "mean_from_the_stack_with_no_layer": -0.257}, "r2SCAN": {"vacuum_step_hafnia_less_silica_eV": -1.452, "slab_gap_eV": 1.202, "highest_filled_state_shares": {"O": 0.95, "Si": 0.04, "Hf": 0.0, "Ce": 0.01, "B": 0.0}, "lowest_empty_state_shares": {"O": 0.03, "Si": 0.0, "Hf": 0.0, "Ce": 0.96, "B": 0.0}, "threshold_shift_V": -0.378, "largest_force_left_eV_per_angstrom": 0.064, "dopants": {"B": {"effective_coordination_number": 2.97, "oxygen_bond_angstrom": 1.367, "share_of_its_oxygens_on_Si": 0.2, "share_of_its_oxygens_on_Hf": 0.6}, "Ce": {"effective_coordination_number": 4.5, "oxygen_bond_angstrom": 2.194, "share_of_its_oxygens_on_Si": 0.53, "share_of_its_oxygens_on_Hf": 0.47}}, "Si_O_Si_bridges": 40, "oxygens_on_one_Si": 17, "O_O_bonds": 0}, "structure_from_the_learned_potentials": {"cell_angstrom": [10.5, 10.5, 29.0], "elements": "O O Si O O Si O O O O Si Si O Si O O Si Si Si O Si O O O Si Si O O O O Si Si O O O O Si O O O O O Si O Si Si O Si O O O O Si O O O O O O O O Si O Si Si Si O O Si O O O O O Hf O O O O O O Hf Hf Hf Hf O Hf Hf O O O O O O O Hf O Hf O O O O O O Hf O Hf Hf O O Hf O Hf O O O O O Hf Hf Hf O O Hf O O O Hf O O O Hf Hf O O Hf O O O O Hf Hf O O O O O O Ce O Ce B Ce O O O B B O O O B O Ce O O", "tags": "1001110011011110011100101001010001101000000101000011000101100111111101012112212121111221111122222121122112221122212211111111222211122122121122221111111111111111111111", "positions_angstrom": [[2.951, 7.42, 12.95], [4.109, 6.675, 7.418], [1.584, 4.051, 7.942], [2.179, 6.927, 10.1], [5.167, 6.976, 17.456], [1.527, 5.492, 10.613], [2.352, 7.379, 5.665], [8.678, 5.124, 7.559], [1.847, 1.458, 9.582], [8.747, 3.483, 9.618], [1.629, 8.667, 6.386], [9.293, 4.296, 10.965], [1.783, 6.122, 19.238], [1.746, 8.418, 9.601], [7.063, 1.356, 11.016], [1.655, 8.47, 8.012], [7.398, 9.168, 8.475], [5.951, 7.491, 12.404], [8.373, 0.4, 10.854], [2.228, 5.1, 12.031], [3.836, 0.393, 6.243], [2.869, 3.189, 7.474], [5.061, 8.82, 12.102], [0.127, 3.354, 7.777], [5.317, 6.027, 18.768], [7.943, 5.652, 6.195], [7.91, 9.407, 5.375], [0.488, 8.759, 10.544], [6.96, 10.434, 7.554], [4.987, 2.166, 12.611], [5.672, 6.67, 7.838], [6.789, 10.482, 5.934], [5.194, 10.15, 5.693], [2.928, 9.614, 9.9], [5.646, 6.976, 13.933], [5.534, 3.272, 6.6], [2.25, 6.053, 13.346], [0.074, 8.82, 5.898], [6.182, 8.06, 8.534], [6.534, 6.389, 6.507], [7.602, 4.289, 5.322], [2.514, 9.981, 5.991], [3.943, 3.288, 6.244], [4.466, 1.282, 10.284], [9.007, 8.393, 6.1], [5.62, 2.118, 11.128], [3.984, 0.674, 7.849], [2.973, 6.073, 6.412], [8.116, 2.613, 7.225], [3.692, 1.853, 5.49], [10.388, 5.653, 10.861], [1.889, 4.422, 9.484], [9.042, 3.619, 8.073], [3.614, 4.779, 5.59], [7.008, 1.477, 5.289], [5.596, 6.288, 11.335], [8.846, 6.849, 5.548], [1.153, 0.988, 12.07], [6.79, 2.625, 16.308], [8.65, 8.45, 7.699], [5.913, 5.393, 8.806], [3.284, 0.693, 9.345], [8.928, 10.294, 12.263], [4.593, 1.46, 14.017], [0.604, 1.695, 10.699], [6.359, 5.173, 10.402], [7.923, 5.384, 10.778], [0.19, 3.21, 11.065], [7.038, 2.917, 6.059], [7.866, 9.618, 9.944], [1.665, 5.462, 7.164], [5.813, 3.651, 10.66], [0.46, 6.092, 23.704], [6.48, 8.636, 19.305], [5.235, 9.339, 17.993], [8.101, 7.833, 21.696], [5.38, 0.838, 21.891], [8.757, 3.779, 12.48], [8.145, 2.581, 23.65], [9.252, 3.922, 17.807], [0.455, 2.592, 23.709], [4.659, 6.445, 15.478], [2.611, 7.838, 19.65], [7.193, 0.474, 16.004], [2.568, 4.324, 19.431], [0.453, 9.594, 23.711], [6.853, 4.332, 23.277], [8.206, 7.734, 19.512], [9.084, 9.686, 20.004], [0.822, 2.025, 15.788], [9.243, 8.147, 17.925], [8.939, 0.147, 15.165], [8.101, 4.33, 21.692], [8.145, 9.578, 23.656], [5.38, 4.337, 21.887], [1.603, 7.843, 23.282], [0.13, 0.84, 21.893], [2.775, 0.657, 19.552], [2.85, 7.849, 21.695], [3.779, 2.474, 19.923], [1.054, 3.186, 19.469], [8.1, 0.829, 21.697], [5.38, 7.841, 21.889], [1.29, 9.313, 19.698], [2.201, 3.464, 15.47], [0.128, 7.842, 21.895], [4.265, 2.588, 22.176], [6.851, 7.833, 23.28], [6.802, 2.823, 19.366], [4.057, 0.669, 17.959], [1.601, 0.842, 23.285], [8.15, 6.077, 23.65], [9.516, 2.587, 22.179], [6.892, 5.869, 19.139], [5.704, 2.586, 23.704], [2.896, 9.594, 23.655], [0.638, 9.137, 13.384], [1.267, 0.867, 18.303], [8.321, 4.312, 19.474], [0.001, 9.666, 18.157], [0.183, 2.523, 17.772], [9.247, 0.886, 17.887], [3.211, 8.611, 17.85], [8.008, 0.992, 19.545], [2.851, 4.34, 21.691], [2.901, 6.092, 23.646], [2.898, 2.596, 23.653], [9.518, 6.086, 22.178], [6.214, 9.288, 16.314], [0.514, 4.458, 14.911], [7.356, 3.834, 14.361], [9.514, 9.589, 22.182], [6.85, 0.832, 23.282], [6.59, 0.589, 18.087], [5.707, 6.086, 23.701], [4.268, 6.089, 22.173], [4.341, 6.504, 20.003], [0.13, 4.337, 21.893], [9.271, 6.035, 20.089], [3.988, 9.561, 20.067], [1.606, 4.34, 23.28], [4.264, 9.59, 22.18], [5.703, 9.586, 23.708], [2.851, 0.846, 21.698], [9.034, 5.522, 14.07], [3.919, 2.516, 15.06], [3.411, 0.348, 13.81], [9.213, 2.506, 20.09], [3.001, 9.396, 12.392], [4.567, 4.6, 18.503], [9.589, 8.067, 12.123], [10.396, 5.439, 14.267], [5.187, 2.549, 17.942], [7.57, 7.796, 12.365], [1.213, 8.977, 16.653], [5.692, 4.687, 15.892], [2.47, 8.47, 16.641], [8.359, 4.377, 13.634], [9.712, 1.001, 10.135], [2.345, 3.704, 17.367], [5.943, 0.809, 14.561], [6.622, 3.767, 15.518], [0.658, 6.427, 13.656], [0.049, 0.535, 13.966], [3.144, 7.808, 15.674], [3.07, 5.305, 14.569]]}, "structure_after_r2SCAN": {"cell_angstrom": [10.5, 10.5, 29.0], "elements": "O O Si O O Si O O O O Si Si O Si O O Si Si Si O Si O O O Si Si O O O O Si Si O O O O Si O O O O O Si O Si Si O Si O O O O Si O O O O O O O O Si O Si Si Si O O Si O O O O O Hf O O O O O O Hf Hf Hf Hf O Hf Hf O O O O O O O Hf O Hf O O O O O O Hf O Hf Hf O O Hf O Hf O O O O O Hf Hf Hf O O Hf O O O Hf O O O Hf Hf O O Hf O O O O Hf Hf O O O O O O Ce O Ce B Ce O O O B B O O O B O Ce O O", "tags": "1001110011011110011100101001010001101000000101000011000101100111111101012112212121111221111122222121122112221122212211111111222211122122121122221111111111111111111111", "positions_angstrom": [[3.184, 7.238, 12.933], [4.109, 6.675, 7.418], [1.584, 4.051, 7.942], [2.157, 6.993, 10.202], [5.283, 6.798, 17.288], [1.556, 5.496, 10.614], [2.352, 7.379, 5.665], [8.678, 5.124, 7.559], [1.877, 1.46, 9.577], [8.735, 3.443, 9.605], [1.629, 8.667, 6.386], [9.32, 4.28, 10.908], [1.848, 5.877, 19.27], [1.718, 8.45, 9.596], [7.096, 1.324, 11.065], [1.655, 8.47, 8.012], [7.398, 9.168, 8.475], [6.065, 7.422, 12.386], [8.403, 0.37, 10.859], [2.29, 5.026, 11.982], [3.836, 0.393, 6.243], [2.869, 3.189, 7.474], [5.189, 8.772, 12.127], [0.127, 3.354, 7.777], [5.377, 5.819, 18.575], [7.943, 5.652, 6.195], [7.91, 9.407, 5.375], [0.378, 8.778, 10.412], [6.96, 10.434, 7.554], [5.041, 2.151, 12.647], [5.672, 6.67, 7.838], [6.789, 10.482, 5.934], [5.194, 10.15, 5.693], [2.917, 9.617, 9.929], [5.825, 6.845, 13.899], [5.534, 3.272, 6.6], [2.391, 5.922, 13.328], [0.074, 8.82, 5.898], [6.182, 8.06, 8.534], [6.534, 6.389, 6.507], [7.602, 4.289, 5.322], [2.514, 9.981, 5.991], [3.943, 3.288, 6.244], [4.5, 1.256, 10.306], [9.007, 8.393, 6.1], [5.659, 2.096, 11.149], [3.984, 0.674, 7.849], [2.973, 6.073, 6.412], [8.116, 2.613, 7.225], [3.692, 1.853, 5.49], [10.418, 5.66, 10.883], [1.934, 4.474, 9.457], [9.042, 3.619, 8.073], [3.614, 4.779, 5.59], [7.008, 1.477, 5.289], [5.652, 6.254, 11.318], [8.846, 6.849, 5.548], [1.169, 1.065, 12.08], [7.067, 2.45, 16.314], [8.65, 8.45, 7.699], [5.913, 5.393, 8.806], [3.311, 0.687, 9.358], [8.982, 10.24, 12.25], [4.679, 1.391, 14.036], [0.631, 1.714, 10.676], [6.398, 5.142, 10.374], [7.966, 5.376, 10.729], [0.246, 3.248, 10.959], [7.038, 2.917, 6.059], [7.874, 9.62, 9.936], [1.665, 5.462, 7.164], [5.854, 3.623, 10.664], [0.597, 5.936, 23.518], [6.509, 8.382, 19.158], [5.269, 9.173, 17.896], [8.238, 7.677, 21.509], [5.517, 0.682, 21.704], [8.767, 3.675, 12.366], [8.282, 2.425, 23.463], [9.511, 3.813, 17.701], [0.592, 2.436, 23.523], [4.804, 6.203, 15.37], [2.645, 7.665, 19.51], [7.338, 0.26, 15.966], [2.714, 4.111, 19.31], [0.59, 9.438, 23.524], [6.99, 4.176, 23.091], [8.269, 7.576, 19.329], [9.17, 9.5, 19.809], [0.817, 1.862, 15.675], [9.207, 7.998, 17.692], [9.05, -0.204, 15.097], [8.238, 4.174, 21.505], [8.282, 9.422, 23.469], [5.517, 4.181, 21.701], [1.74, 7.687, 23.095], [0.267, 0.684, 21.707], [2.794, 0.612, 19.358], [2.988, 7.693, 21.508], [4.069, 2.341, 19.774], [1.537, 2.52, 19.482], [8.238, 0.673, 21.511], [5.517, 7.684, 21.703], [1.303, 9.096, 19.497], [2.172, 3.305, 15.379], [0.265, 7.686, 21.708], [4.402, 2.432, 21.99], [6.988, 7.677, 23.094], [6.995, 2.644, 19.239], [4.138, 0.568, 17.812], [1.738, 0.686, 23.098], [8.287, 5.921, 23.464], [9.653, 2.431, 21.992], [6.947, 5.593, 18.926], [5.841, 2.43, 23.518], [3.033, 9.438, 23.468], [0.795, 9.07, 13.215], [1.399, 0.55, 17.936], [8.461, 4.171, 19.298], [0.067, 9.432, 17.923], [0.327, 2.307, 17.787], [9.32, 0.704, 17.701], [3.296, 8.373, 17.707], [8.158, 0.832, 19.386], [2.988, 4.184, 21.505], [3.038, 5.936, 23.459], [3.035, 2.439, 23.466], [9.655, 5.93, 21.992], [6.244, 9.16, 16.2], [0.616, 4.142, 14.391], [7.661, 3.674, 14.406], [9.651, 9.433, 21.995], [6.986, 0.676, 23.095], [6.677, 0.376, 18.033], [5.844, 5.93, 23.515], [4.405, 5.933, 21.986], [4.434, 6.292, 19.825], [0.267, 4.181, 21.707], [9.361, 5.899, 19.9], [4.029, 9.439, 19.879], [1.742, 4.184, 23.093], [4.4, 9.434, 21.993], [5.84, 9.429, 23.521], [2.988, 0.69, 21.511], [9.185, 5.459, 13.863], [3.938, 2.382, 15.112], [3.546, 0.239, 13.781], [9.464, 2.343, 19.848], [3.129, 9.242, 12.416], [4.524, 4.446, 18.22], [9.704, 7.981, 12.086], [10.537, 5.293, 14.03], [5.367, 2.364, 17.834], [7.668, 7.758, 12.304], [1.277, 8.588, 16.515], [5.885, 4.462, 15.818], [2.561, 8.167, 16.51], [8.5, 4.275, 13.544], [9.735, 1.004, 10.156], [2.058, 3.643, 17.286], [6.057, 0.799, 14.588], [6.874, 3.578, 15.511], [0.834, 6.377, 13.694], [0.066, 0.483, 13.883], [3.266, 7.543, 15.543], [3.176, 5.088, 14.519]]}, "run_times": ["melt and quench of 2 cells with the learned potential PET-MAD, 64 runs (166 atoms): 3,548 to 6,232 s each on 4 vCPUs (AMD EPYC, Intel Xeon).", "r²SCAN relaxation, 127 runs (166 atoms): 503 to 9,206 s each on 16 vCPUs (AMD EPYC, Intel Xeon).", "HSE06 single point, 4 runs (166 atoms): 653 to 1,732 s each on 16 vCPUs (AMD EPYC, Intel Xeon)."]}